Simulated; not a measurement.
{"formula": "Zr6AlSb2", "space_group": "P-62m", "property": "plasma frequency and Fermi velocity", "method": {"name": "r²SCAN", "program": "The DFT code and BoltzTraP2 26.3.1", "known_error": "In our tests on 28 metals, its plasma frequencies missed the measured ones by 13% in the median and were mostly too high, most of all in the magnets Fe and FeSn, at 1.7 and 2.6 times the measured."}, "notes": ["BoltzTraP2 interpolated the bands from 108 irreducible k-points. The sums over the Fermi surface are at 300 K, without spin–orbit coupling. The plasma frequency is Drude's, unscreened. All electrons are taken to have one mean free path λ, which isn't calculated. Correlations that make electrons heavier are left out."], "values": {"plasma_frequency_eV": 2.02, "rms_fermi_velocity_1e5_m_per_s": 3.42, "resistivity_times_mean_free_path_1e-16_ohm_m2": 42.1, "lowest_plasma_frequency_eV": 1.39, "highest_plasma_frequency_eV": 2.88, "resistivity_times_mean_free_path_along_best_axis_1e-16_ohm_m2": 21.1, "resistivity_times_mean_free_path_along_worst_axis_1e-16_ohm_m2": 84.3}, "structure": {"cell": {"a": 7.624, "c": 3.986}, "sites": [["Zr", "3f", 0.4017, 0, 0], ["Zr", "3g", 0.7558, 0, 0.5], ["Al", "1a", 0, 0, 0], ["Sb", "2d", "1/3", "2/3", 0.5]], "relaxed_in": "r²SCAN", "starting_structure": "a calculated one from the Alexandria database"}, "ground_state": {"method": "r²SCAN", "program": "dft", "energy_above_hull_meV_per_atom": 0, "magnetic_order": "none"}, "notes_on_the_results": {"notes": ["The plasma frequency is 1.39 eV in the ab plane and 2.88 along c, with a root mean square of 2.02. On their own k-mesh, these sums have 0.30 states per eV and atom at the Fermi level.", "The resistivity times λ is 84.3 × 10⁻¹⁶ Ω m² in the ab plane and 21.1 along c, with a harmonic mean of 42.1."]}, "run_times": {"this_property": ["r²SCAN single point with band energies (9 atoms, 250 k-points, bands at 49 k-points): 24 s on 4 vCPUs (AMD EPYC).", "r²SCAN single point with band energies, 2 runs (9 atoms, 250 k-points): 13 s (bands at 108 k-points) and 19 s (bands at 320 k-points) on 16 vCPUs (AMD EPYC).", "BoltzTraP2, band interpolation and Boltzmann transport, 2 runs (9 atoms, 5 bands): 3 s (49 irreducible k-points) and 3 s (108 irreducible k-points) on 4 vCPUs (AMD EPYC).", "Together these used 11 vCPU-minutes."]}}